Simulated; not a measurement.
{"step": "SiCl2N(CH3)2* → SiClN(CH3)2* + Cl*", "face": "MnP-type RhSi(011)", "about": "Part of a network of reactions for the thermal atomic layer deposition of RhSi on itself. The slab was cut from the crystal at rev-vdW-DF2's lattice (a = 5.570, b = 3.107, c = 6.393 Å), and is 7.0 Å thick, with its lowest 50% of atoms held and Si outermost. In rev-vdW-DF2 it had the lowest surface energy of 38 endings of 9 low-index faces that aren't polar, each in its smallest cell, at chemical potentials midway between those of the film's equilibria with its two neighbouring solids. In rev-vdW-DF2's tests of this slab with Cl, CO and an adatom, a finer k-mesh than the energies' moved an energy of adsorption by up to 0.02 eV (1.2%), and more held layers by 0.05 eV (3.8%), where the percentages are of those energies' mean size. The film is taken to be this form of the crystal, though it may grow in another, or be amorphous.", "method": "Plane-wave PAW DFT in our DFT code. rev-vdW-DF2 made the structures and vibrations, from starts that learned potentials proposed, and r²SCAN+rVV10, optB88-vdW and RPBE are single points on those structures. optB88-vdW is close kin to rev-vdW-DF2, so their agreement shows little, and RPBE has no dispersion, so it binds large fragments too weakly. A star marks what is adsorbed. Each fragment is alone in its cell on a clean face, where a film that grows is crowded and rough. Energies are electronic, with no zero-point energy unless they say so. The slab is Rh48Si48, with its lowest 48 atoms held, in a cell of 1.58 nm² by 25 Å, with a dipole correction. Its k-mesh is 2×2 shifted for structures and 2×2 shifted for energies, which are extrapolated from a Gaussian smearing of 0.2 eV. Each energy had a search for lower electronic states. rev-vdW-DF2's also tested for a magnet, and the other methods have spin only where it found one. Wavenumbers are with the slab held still, so by the reduced mass the stretch of a bond to one of its atoms is too low, by up to about half where that atom is much the lighter. Reactants and products are each at their lowest found, and apart, from runs that aren't among those timed here. Atoms count as bonded within 1.22 times the sum of their covalent radii plus 0.1 Å, and hollows of different stacking aren't told apart.", "search": "The learned potential PET-MAD began 18 scans and 40 guesses with the bonds half made, and refined the lowest, which it also tried at 24 other places. Another learned potential climbed from 32 copies of the lowest tops. DFT tried 3 of the lowest paths, and a lower one may exist. Moves between sites and conformers are taken to be faster than the step. One calculator jumped between all these structures, which is the likely cause of any warning on its trajectory's energy.", "known_errors": ["Against 15 barriers of small molecules on Ru, Rh, Ir and NiAl, derived from measurements (three are those of functionals that match molecular beams, one of them RPBE), the mean absolute error was 0.41 eV (46% of the mean size) in rev-vdW-DF2, 0.50 (55%) in r²SCAN+rVV10, 0.35 (39%) in optB88-vdW and 0.16 (18%) in RPBE. On average rev-vdW-DF2 put the 7 from the gas 0.56 eV (77%) too low, the 5 splittings on the surface 0.29 eV (31%) too low and the 3 recombinations 0.28 eV (22%) too high. In rev-vdW-DF2, 29 differences between them of over 0.2 eV (0.87 on average) were 58% off, and 86% had the right sign. So rev-vdW-DF2 missed our pass mark (0.2 eV and 25%, with differences under 50% off and 85% right in sign). RPBE met it. Trends between faces are barely tested. No measured case had a halogen, a precursor or a large ligand, or was on Mo or a silicide.", "A random 162 steps were searched again on PET-MAD alone, about three times as hard and from another seed. In rev-vdW-DF2 its top was over 0.1 eV lower (about 14% of a typical barrier) in 24, and that much higher in 11. Only 10 of the lower ones were converged saddles that lead to the products, and those were at most 0.5 eV lower.", "As a test of the program alone, VASP made r²SCAN+rVV10 single points on the same structures for 1099 steps of smaller fragments without spin. Its barriers differed from our DFT code's by a mean 0.004 eV (0.6% of their mean size), and by at most 0.03."], "outcome": "The top is a saddle that was converged on DFT's forces, with a negative curvature along its mode. DFT relaxations from its two sides gave the structures before and after it. Those could stop at 0.05 eV/Å, so either may be a shelf and no true minimum.", "top_above_the_reactants_eV": {"rev-vdW-DF2": 0.22, "r²SCAN+rVV10": 0.31, "optB88-vdW": 0.25, "RPBE": 0.26, "range": "0.09 eV, 35% of their mean size (0.09 eV without RPBE)"}, "reaction_energy_eV": {"rev-vdW-DF2": -0.4, "r²SCAN+rVV10": -0.36, "optB88-vdW": -0.4, "RPBE": -0.54, "range": "0.18 eV, 42% of their mean size (0.04 eV without RPBE)", "signs": "agree"}, "rates": {"about": "By transition-state theory, at kT/h over the highest in free energy of the top and the two sides, with no tunnelling, diffusion or count of equivalent paths. Where two fragments meet, a constant is per site, and is to be multiplied by both coverages. The adsorbate's atoms vibrate harmonically on a rigid slab, with imaginary modes and those under 50 cm⁻¹ raised to that, which understates the entropy of what is loosely bound.", "°C": [200, 300, 400], "forward": {"rev-vdW-DF2_zero_point_change_to_the_top_eV": -0.03, "rev-vdW-DF2_prefactor_over_the_top_at_300_°C_per_s": "5.1e+12", "log10_rate_constant_per_s": {"rev-vdW-DF2": [10.6, 11.0, 11.3], "r²SCAN+rVV10": [9.6, 10.2, 10.6], "optB88-vdW": [10.3, 10.7, 11.1], "RPBE": [10.2, 10.7, 11.0], "range": [1.0, 0.8, 0.7], "range_without_RPBE": [1.0, 0.8, 0.7]}}, "backward": {"rev-vdW-DF2_zero_point_change_to_the_top_eV": 0.0, "rev-vdW-DF2_prefactor_over_the_top_at_300_°C_per_s": "2.1e+12", "log10_rate_constant_per_s": {"rev-vdW-DF2": [5.7, 6.9, 7.7], "r²SCAN+rVV10": [5.2, 6.4, 7.3], "optB88-vdW": [5.4, 6.6, 7.5], "RPBE": [3.9, 5.3, 6.4], "range": [1.8, 1.6, 1.3], "range_without_RPBE": [0.5, 0.5, 0.4]}}}, "in_rev-vdW-DF2": {"apart": {"SiCl2N(CH3)2*": "N to 1 Si; Si to 1 Rh and 1 Si", "SiClN(CH3)2*": "N to 1 Si; Si to 2 Rh and 1 Si", "Cl*": "Cl to 1 Si"}, "along_the_path": {"before": {"eV_against_the_top_on_the_structures_mesh": -0.23, "parting_Si10–Cl12_Å": 2.11, "bonded": "N to 1 Si; Si to 1 Rh and 1 Si"}, "top": {"eV_against_the_top_on_the_structures_mesh": 0.0, "parting_Si10–Cl12_Å": 2.55, "bonded": "N to 1 Si; Si to 2 Rh and 1 Si; Cl to 1 Si"}, "after": {"eV_against_the_top_on_the_structures_mesh": -0.69, "parting_Si10–Cl12_Å": 4.08, "bonded": "N to 1 Si; Si to 2 Rh and 1 Si; Cl to 1 Si"}}, "at_the_top": {"bonds_to_the_slab_Å": {"N5–Si(s)": [1.99], "Si10–Rh(s)": [2.26, 2.83], "Si10–Si(s)": [2.79], "Cl12–Si(s)": [2.3]}, "own_bonds_Å": {"C1–N5": 1.49, "N5–C6": 1.49, "N5–Si10": 1.89, "Si10–Cl11": 2.09, "Si10–Cl12": 2.55}, "bader_charge_e": -0.3, "bader_charges_e": {"C1": 0.26, "N5": -1.5, "C6": 0.28, "Si10": 1.84, "Cl11": -0.72, "Cl12": -0.67}, "work_function_eV": {"clean": 4.84, "with_it": 4.34}, "d_band_centre_of_the_bonded_atoms_when_clean_eV": -2.06, "largest_move_of_a_slab_atom_Å": 0.14, "wavenumbers_cm-1": "126i 44 73 81 115 147 177 191 213 222 248 252 295 307 371 468 530 549 870 996 1072 1090 1145 1204 1384 1411 1421 1425 1442 1443 2919 2938 3001 3012 3013 3045", "structure_Å": "C1 0.00 0.00 2.44; H2 -0.76 0.47 1.79; H3 -0.12 0.36 3.47; H4 -0.14 -1.09 2.39; N5 1.37 0.33 1.95; C6 2.37 -0.23 2.91; H7 2.30 0.29 3.87; H8 3.38 -0.14 2.50; H9 2.13 -1.30 3.05; Si10 1.48 2.14 1.40; Cl11 0.70 3.20 3.02; Cl12 3.82 2.52 2.33; Si(s) 1.80 -0.32 0.12; Rh(s) 2.09 1.99 -0.77; Rh(s) -0.51 2.98 -0.42; Si(s) 4.37 2.34 0.10"}}, "run_times": ["a search for a fragment's poses with the learned potential PET-MAD (108 atoms): 544 s on 16 vCPUs (AMD EPYC).", "a search for a step's saddles with the learned potential PET-MAD (108 atoms): 511 s on 16 vCPUs (AMD EPYC).", "rev-vdW-DF2 search for a saddle and its ends in our DFT code, with the learned potential PET-MAD choosing the steps (108 atoms): 7,246 s on 16 vCPUs (Intel Xeon).", "rev-vdW-DF2 relaxation of a slab in our DFT code (96 atoms): 34 s on 16 vCPUs (AMD EPYC).", "rev-vdW-DF2 single point on a slab in our DFT code, with a search for lower electronic states, 3 runs (96 to 108 atoms): 30 to 283 s each on 16 vCPUs (AMD EPYC).", "r²SCAN+rVV10 single point on a slab in our DFT code, with a search for lower electronic states, 2 runs (96 to 108 atoms): 138 to 222 s each on 16 vCPUs (AMD EPYC).", "optB88-vdW single point on a slab in our DFT code, with a search for lower electronic states, 2 runs (96 to 108 atoms): 26 to 135 s each on 16 vCPUs (AMD EPYC, Intel Xeon).", "RPBE single point on a slab in our DFT code, with a search for lower electronic states, 2 runs (96 to 108 atoms): 19 to 28 s each on 16 vCPUs (AMD EPYC).", "searches for saddles and their ends with a learned potential, and not DFT (108 atoms): 25 s on one shared H100.", "rev-vdW-DF2 force constants of an adsorbate by finite differences in our DFT code, 2 runs (108 atoms): 878 to 920 s each on 16 vCPUs (AMD EPYC)."]}